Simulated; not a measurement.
{"formula": "BaSrTi2O6", "space_group": "I4mm", "property": "core-level binding energy in X-ray photoemission", "of": {"line": "O 1s"}, "method": {"name": "HSE06 without the valence electrons' spin–orbit coupling, with a core electron taken out of one atom in a supercell of 80 atoms, and the valence electrons relaxed (ΔSCF)", "program": "dft", "known_error": "In our tests without moments, this calculation in HSE06 missed 25 measured lines of B to Ti by 0.45 eV on average, mostly on the low side."}, "notes": ["The hole leaves the supercell charged. The DFT code adds 0.38 eV for its periodic images, with the electrons' permittivity of 5.2 to 5.7 that it gives in r²SCAN.", "Counted from the valence band's top, an energy tells as much of that top as of the atom's charge, and a spectrum that is counted from the Fermi level would lie higher.", "The sites of O are numbered as the structure lists them, and a value without a site is the mean over its atoms.", "The energies are the calculation's own, with no measured line to set their scale. In the supercell, the DFT code's search for a lower state of the electrons was off. Satellites, vibrations and surfaces are left out.", "The remaining notes are on the crystal's structure and ground state.", "The gap in r²SCAN is typically 20 to 30% too narrow, by our tests."], "structure": {"cell": {"a": 5.574, "c": 8.021}, "sites": [["Ba", "2a", 0, 0, 0], ["Sr", "2a", 0, 0, 0.4944], ["Ti", "4b", 0, 0.5, 0.2428], ["O", "4b", 0, 0.5, 0.0125], ["O", "8c", 0.2489, 0.2489, 0.2593]], "relaxed_in": "r²SCAN", "starting_structure": "an ordered model of a disordered alloy, made by putting other elements into a structure from the Materials Project or the Crystallography Open Database and relaxing it with the learned potential PET-OMat"}, "values": {"binding_energy_from_the_valence_band_top_eV": 526.39, "binding_energy_from_the_valence_band_top_by_site_eV": {"O1": 526.49, "O2": 526.34}, "counted_from": "the valence band's top"}, "ground_state": {"method": "r²SCAN", "program": "dft", "energy_above_hull_meV_per_atom": 10, "magnetic_order": "none"}, "notes_on_the_results": {"notes": ["The same calculation in plain r²SCAN gives a mean of 527.74 eV. Part of that difference is the core's own, and alike in all of the element's crystals."]}, "run_times": {"this_property": ["HSE06 single point (10 atoms, 72 k-points): 15 s on 16 vCPUs (AMD EPYC).", "r²SCAN DFPT permittivity and Born charges with their ground state (10 atoms, 144 k-points, further k-points of its own for the field's response): 14 s on 16 vCPUs (AMD EPYC).", "pydefect, image-charge correction: 2 s on 4 vCPUs (AMD EPYC).", "HSE06 ΔSCF core-level binding energy from a ground state and a spin-polarised core-hole run, 2 runs (80 atoms, 9 k-points): 26 to 28 min each on 32 vCPUs (AMD EPYC).", "r²SCAN single point (10 atoms, 72 k-points): 6 s on 4 vCPUs (AMD EPYC).", "r²SCAN ΔSCF core-level binding energy from a ground state and a spin-polarised core-hole run, 2 runs (80 atoms, 9 k-points): 72 to 98 s each on 16 vCPUs (AMD EPYC).", "Together these used 30 vCPU-hours."]}}